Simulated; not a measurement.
{"title": "A matched pair for the selective deposition of Mo: MoOCl₄, with pyridine as the inhibitor, on W(110) and on SiO₂", "precursor": "MoOCl₄ [tetrachlorooxomolybdenum]", "inhibitor": "pyridine", "co-reactant": "H₂ [hydrogen]", "series": ["Selective deposition: each precursor, after pyridine, on two surfaces. The first is bare W(110), and the second is amorphous SiO₂ with 4.1 OH per nm²", "Selective deposition: MoOCl₄ [tetrachlorooxomolybdenum], after each inhibitor, on two surfaces. The first is bare W(110), and the second is amorphous SiO₂ with 4.1 OH per nm²"], "method": "Plane-wave PAW DFT, on periodic slabs. Learned potentials quenched any glass and proposed the poses and paths, and r²SCAN+rVV10 refined the lowest, so it gives the structures, bond lengths and charges. The other functionals' energies are single points on those structures, with hybrids only where the slab has a gap. A lower pose or path may exist, and only a few sorts of first reaction were searched. On a layer those were up to three sorts at what is left of the surface, and one attack on the inhibitor.", "known_errors": "Such calculations failed our test of whether they predict a measured selectivity. A kinetic rule, which we fixed beforehand, turned their energies into a call of growth on one surface, on the other, or with no selectivity. It was right for 22 of 50 published cases (44%), where always saying “no selectivity” is right for 25. Of the 25 selective cases it got 6 and had 3 backwards, and it called 9 of the other 25 selective. Where all the functionals agreed it was right for 19 of 38. On 24 further cases it got 11, as does that same guess. This tests the slabs, the energies and that rule together, and says nothing of any one energy's accuracy. The simpler comparisons of rates that are given here weren't tested themselves, and neither they nor the methods' agreement should be read as a forecast of whether or where a film grows. Each surface is one small, ideal patch, which is taken to stay as it is. A rate is that of the most reactive site that was found, however scarce, so a face with few such sites can seem as reactive as one with many. Steps, grain boundaries, dirt, later reactions, the precursor's decomposition in the gas and the growth of nuclei are left out, so a ratio of first steps' rates isn't a film's selectivity. This method's transition states missed our check against measurements: r²SCAN+rVV10 put 18 of 19, mostly of small molecules on silicon and metals, lower against the gas than experiments do, and was off by 0.38 eV on average (76% of their mean size, or 3.7 decades in a rate at 250 °C), and rev-vdW-DF2 by 0.30 eV (59%). A second check judged r²SCAN+rVV10's mean errors by pass marks that we fixed beforehand. Its measurements are mostly of small molecules, and its desorptions mostly of weakly bound ones, near 200 K. The 55 free-energy barriers to desorption from metals were 22% off, mostly too high, which passes, but is no better than guessing one value for all (rev-vdW-DF2 was 30% off, mostly too low, and misses). Without Au and Ag r²SCAN+rVV10's error is 32%, which would miss. The 31 on bare oxides and graphite were 18% off, which passes (rev-vdW-DF2 was 29% off, and misses). The 20 prefactors of desorption were 1.5 decades off, mostly too high, which only just passes, but is no better than guessing one value for all. The 16 free-energy barriers to a first reaction on metals were 26% off, mostly too low, which misses (rev-vdW-DF2 was 26% off, mostly too low, and misses). The 14 free-energy barriers to a layer's decomposition on metals were 51% off, mostly too high, which misses, and is no better than guessing one value for all (rev-vdW-DF2 was 50% off, and misses). The worst was four times too high, in a perfect layer that left its fragments no free site, and 3 more layers gave no value. The 10 chances that a precursor reacts at a collision were 4.2 decades off, too high in 8, which misses, and is no better than guessing one value for all (rev-vdW-DF2 was 4.0 decades off, too high in 8, and misses). About half of those references are our estimates from the dose that saturates a face, whereas the calculation is for its best site. The 12 chances that H₂ or CH₄ reacts at a collision with a metal were 1.6 decades off, too high in 12, which passes (rev-vdW-DF2 was 1.0 decades off, too high in 10, and passes). The 43 full layers' densities were 27% off, which misses. On metals the outcome was right for 42 of 43 molecules that react on heating, and 18 of 27 that leave whole, which misses. Another 5 of its slowest cases hadn't ended. No rate was checked for a precursor of Mo, Ru or Hf, on a native oxide, or for any precursor on a layer. The SiO₂ slab isn't in its lowest form. The values here count from the slab as it was prepared, unless they say otherwise.", "definitions": "Energies are electronic ones, in eV, with no zero-point term. A binding energy, a top and a reaction energy count from the surface and the molecule apart, and are negative where they lie lower. A reaction's top is its highest saddle, or what stands in for one, and its products may lie higher still. Its barrier is that top above the whole molecule's bound state, as it's given. No barrier was searched between that state and the gas or a path's start, so the desorption barrier is taken as the binding's size. A reaction's values are those of the site where its path was followed, and its product may lie lower at another. A table of the fastest reaction's rates takes each method's own fastest at each temperature. But on a layer each reaction's way in from the gas was followed too, and gives the top where it's the harder step. A layer's loss counts from the intact layer, with any co-reactant apart. It's that of one of the better-held molecules, so a weaker one may go sooner, and the last ones later. A method that has no value for it is given r²SCAN+rVV10's in the fates. Those and the uptakes are a freshly dosed layer's, before any co-reactant. A star marks what is bound to the surface, and ·H a molecule or ligand that has taken up a hydrogen.", "rates": {"about": "Rates are by transition-state theory, from each named method's energies on r²SCAN+rVV10's structures, with a value for each temperature. The spread is the range of the methods' logarithms. rev-vdW-DF2 and optB88-vdW are close kin, so their agreement shows little. Gases are ideal, with their translation, rigid rotation, symmetry number and spin. Calculated vibrations are r²SCAN+rVV10's harmonic ones, of the whole molecule and of the surface's light atoms that it engages. A small imaginary one counts as real, and any under 50 cm⁻¹ is raised to that. Vibrations from the clean face are r²SCAN+rVV10's harmonic ones for the same sort of state without the inhibitor, so they leave out any entropy that crowding takes. Estimated vibrations come from a rule of ours, which turns a gas's rigid motions into soft vibrations and is fitted to calculated ones, so their prefactors are only typical ones. On 919 calculated states, most of them outside that fit, it misses the free energy's thermal part by 12% on average (about 13-fold in a rate at 280 °C), and by far more with bulky ligands, so it's shifted to match a like calculated state where there is one. Every site is taken to cover 0.2 nm², to match the calculated one, to ignore its neighbours and to trap each molecule that strikes it while it's empty. Desorption follows from that by detailed balance. “At once” marks a constant over kT/h, about 10¹³ s⁻¹, where this theory fails and no spread is given. A reaction's rate is how fast an unreacted site is converted for good, if that were its only reaction. A product can fall back until its by-product leaves, or until a further step uses it up, which is assumed to take a second. Only the time that a site spends unreacted is counted, so a rate can exceed that step's. A layer's group that leaves as a molecule counts as lost only once it's in the gas. An H atom that splits off an arriving molecule on a metal is assumed not to return. The rate includes the wait for a molecule, so it can't exceed the collisions, and methods that all reach that limit may still differ on the barrier. Tunnelling, other conformers and a weakly bound molecule's free gliding are left out, so the spread isn't the whole error. These are single steps on an ideal face, and not rates of growth.", "celsius": [250, 400, 550], "pressures_Pa": {"precursor": 10, "inhibitor": 100, "co-reactant": 100}}, "surfaces": {"W(110)": {"is": "bare W(110)", "work_function_eV": {"r²SCAN+rVV10": 4.99}}, "SiO₂": {"is": "amorphous SiO₂ with 4.1 OH per nm²", "note": "This is one patch of 1.5 nm² of one glass, whose sites differ from each other and from other patches'. It has strained small rings, and hollows about 5 Å deep.", "slab's_band_edges_from_the_vacuum_eV": {"r²SCAN+rVV10": {"highest_filled": -8.15, "lowest_empty": -1.93}, "HSE06-D3(BJ)": {"highest_filled": -9.09, "lowest_empty": -1.75}}}}, "precursor_on_the_clean_surfaces": {"W(110)": {"cell": "1.13 nm², 64 atoms before the gas, 3×3 k-points and 540 eV", "whole_molecule": "No adsorbed state in which it stays whole is given.", "fastest_reaction_by_r²SCAN+rVV10_at_400_C": {"equation": "MoOCl₄ → MoOCl₃* + Cl*", "doubts": ["Some of these results are doubtful; see the notes after them."], "sort": "scission of its Mo–Cl bond", "bader_charge_of_the_gas's_atoms_at_its_end_e": -2.04, "reaction_energy_eV": {"r²SCAN+rVV10": -7.3, "rev-vdW-DF2": -6.63, "optB88-vdW": -6.55, "spread": "0.75 eV (10%)"}, "vibrations": "calculated", "notes_on_the_results": {"doubts": ["No barrier was found on the path to its product, so its rate is an upper limit.", "Its reaction energy is that of a lower form of the product, to which no way was calculated."]}}, "log10_rate_of_the_fastest_reaction_per_site_per_second": {"r²SCAN+rVV10": [4.2, 4.1, 4.1], "rev-vdW-DF2": [4.2, 4.1, 4.1], "optB88-vdW": [4.2, 4.1, 4.1], "spread": [0.0, 0.0, 0.0]}, "other_reactions": [{"equation": "MoOCl₄ → MoCl₂* + O* + Cl* + Cl*, in which further bonds part too", "doubts": ["Some of these results are doubtful; see the notes after them."], "r²SCAN+rVV10": {"reaction_energy_eV": -8.72}, "notes_on_the_results": {"doubts": ["No path was found.", "Bonds other than its own changed too, and the energies include that.", "Its reaction energy is that of a lower form of the product, to which no way was calculated."]}}], "notes_on_the_results": {"doubts": ["No bound state of the whole molecule was found, as the poses that DFT relaxed reacted."]}}, "SiO₂": {"cell": "1.45 nm², 101 atoms before the gas, 1×1 k-points and 540 eV", "whole_molecule": {"held_by": "1 bond between its Mo and the face's O and 1 hydrogen bond between its Cl and the face's H", "shortest_distances_Å": {"its Mo to the face's O": 2.42, "its Cl to the face's H": 2.36}, "its_most_stretched_bond": "Mo–Cl, by 4%", "bader_charge_of_the_bound_molecule_e": -0.02, "binding_energy_eV": {"r²SCAN+rVV10": -0.96, "rev-vdW-DF2": -0.78, "optB88-vdW": -0.95, "HSE06-D3(BJ)": -0.97, "ωB97M-V": -0.99, "spread": "0.21 eV (22%)"}, "vibrations": "calculated", "desorption": {"log10_prefactor_per_second_at_400_C": 17.2, "log10_rate_constant_per_second": {"r²SCAN+rVV10": [9.2, 11.0, 12.1], "rev-vdW-DF2": [10.9, 12.3, 13.2], "optB88-vdW": [9.3, 11.0, 12.1], "HSE06-D3(BJ)": [9.0, 10.9, 12.0], "ωB97M-V": [8.9, 10.7, 11.9], "spread": [2.0, 1.6, 1.3]}}}, "fastest_reaction_by_r²SCAN+rVV10_at_400_C": {"equation": "O–H* + MoOCl₄ → O–MoOCl₃* + HCl", "doubts": ["Some of these results are doubtful; see the notes after them."], "sort": "exchange of its Cl with the face's O–H", "lengths_at_its_top_Å": {"O–Mo, forming": 3.18}, "barrier_eV": {"r²SCAN+rVV10": 0.66, "rev-vdW-DF2": 0.58, "optB88-vdW": 0.61, "HSE06-D3(BJ)": 0.63, "ωB97M-V": 0.68, "spread": "0.10 eV (15%)"}, "top_eV": {"r²SCAN+rVV10": -0.3, "rev-vdW-DF2": -0.2, "optB88-vdW": -0.33, "HSE06-D3(BJ)": -0.34, "ωB97M-V": -0.31, "spread": "0.14 eV (47%)"}, "reaction_energy_with_the_by_product_in_the_gas_eV": {"r²SCAN+rVV10": 0.03, "rev-vdW-DF2": 0.08, "optB88-vdW": -0.03, "HSE06-D3(BJ)": -0.04, "ωB97M-V": -0.06, "spread": "0.14 eV"}, "the_same_with_the_product_settled_to_a_lower_form_which_the_rates_do_not_use_eV": {"r²SCAN+rVV10": -0.5, "rev-vdW-DF2": -0.35, "optB88-vdW": -0.5, "HSE06-D3(BJ)": -0.54, "ωB97M-V": -0.63, "spread": "0.28 eV (56%)"}, "desorption_barrier_of_the_by_product_eV": {"r²SCAN+rVV10": 0.5, "rev-vdW-DF2": 0.4, "optB88-vdW": 0.44, "HSE06-D3(BJ)": 0.42, "ωB97M-V": 0.36, "spread": "0.14 eV (28%)"}, "vibrations": "calculated", "log10_prefactor_per_second_at_400_C": 13.0, "notes_on_the_results": {"doubts": ["Its top is that of an earlier step, on the one way that DFT traced back from its path's start, and another way might be lower."]}}, "log10_rate_of_the_fastest_reaction_per_site_per_second": {"r²SCAN+rVV10": [1.4, 1.0, 0.8], "rev-vdW-DF2": [0.5, 0.3, 0.2], "optB88-vdW": [1.8, 1.3, 1.0], "HSE06-D3(BJ)": [1.9, 1.4, 1.1], "ωB97M-V": [1.6, 1.1, 0.9], "spread": [1.4, 1.1, 0.9]}, "other_reactions": [{"equation": "O–H* + MoOCl₄ → O–MoCl₄(OH)*", "doubts": ["Some of these results are doubtful; see the notes after them."], "r²SCAN+rVV10": {"top_eV": -0.11, "reaction_energy_eV": -0.13}, "notes_on_the_results": {"doubts": ["At 400 °C its product mostly falls back.", "Its product is only a shoulder just past the saddle, and no settled form of it was found."]}}]}}, "inhibitor_on_the_clean_surfaces": {"W(110)": {"cell": "1.13 nm², 64 atoms before the gas, 3×3 k-points and 510 eV", "whole_molecule": {"held_by": "1 bond between its N and the face's W and 9 bonds between its C and the face's W", "shortest_distances_Å": {"its N to the face's W": 2.08, "its C to the face's W": 2.19}, "its_most_stretched_bond": "N–C, by 6%", "bader_charge_of_the_bound_molecule_e": -1.25, "binding_energy_eV": {"r²SCAN+rVV10": -3.34, "rev-vdW-DF2": -2.88, "optB88-vdW": -2.62, "spread": "0.72 eV (22%)"}, "vibrations": "calculated", "desorption": {"log10_prefactor_per_second_at_400_C": 18.1, "log10_rate_constant_per_second": {"r²SCAN+rVV10": [-13.9, -6.7, -2.2], "rev-vdW-DF2": [-9.5, -3.3, 0.6], "optB88-vdW": [-6.9, -1.3, 2.2], "spread": [7.0, 5.4, 4.4]}}}, "fastest_reaction_by_r²SCAN+rVV10_at_400_C": {"equation": "pyridine → C₅H₄N* + H*, by C–H scission", "doubts": ["Some of these results are doubtful; see the notes after them."], "sort": "scission of one of its C–H bonds", "lengths_at_its_top_Å": {"C–H, parting": 1.65}, "bader_charge_of_the_gas's_atoms_at_its_end_e": -1.91, "barrier_eV": {"r²SCAN+rVV10": 0.79, "rev-vdW-DF2": 0.72, "optB88-vdW": 0.75, "spread": "0.07 eV (9%)"}, "top_eV": {"r²SCAN+rVV10": -2.56, "rev-vdW-DF2": -2.16, "optB88-vdW": -1.87, "spread": "0.69 eV (27%)"}, "reaction_energy_eV": {"r²SCAN+rVV10": -3.61, "rev-vdW-DF2": -3.11, "optB88-vdW": -2.83, "spread": "0.78 eV (22%)"}, "vibrations": "calculated", "log10_prefactor_per_second_at_400_C": 13.6, "notes_on_the_results": {"doubts": ["By r²SCAN+rVV10 at 400 °C its H could return within a second, so its rate holds only if that H is carried off."]}}, "log10_rate_of_the_fastest_reaction_per_site_per_second": {"r²SCAN+rVV10": [5.4, 5.4, 5.3], "rev-vdW-DF2": [5.4, 5.4, 5.3], "optB88-vdW": [5.4, 5.4, 5.3], "spread": [0.0, 0.0, 0.0]}}, "SiO₂": {"cell": "1.45 nm², 101 atoms before the gas, 1×1 k-points and 540 eV", "whole_molecule": {"held_by": "1 hydrogen bond between its N and the face's H", "shortest_distances_Å": {"its N to the face's H": 1.55}, "bader_charge_of_the_bound_molecule_e": 0.1, "binding_energy_eV": {"r²SCAN+rVV10": -1.17, "rev-vdW-DF2": -1.15, "optB88-vdW": -1.32, "HSE06-D3(BJ)": -1.28, "ωB97M-V": -1.12, "spread": "0.20 eV (17%)"}, "vibrations": "calculated", "desorption": {"log10_prefactor_per_second_at_400_C": 16.5, "log10_rate_constant_per_second": {"r²SCAN+rVV10": [6.3, 8.6, 10.0], "rev-vdW-DF2": [6.5, 8.8, 10.2], "optB88-vdW": [4.9, 7.5, 9.1], "HSE06-D3(BJ)": [5.3, 7.8, 9.4], "ωB97M-V": [6.7, 9.0, 10.3], "spread": [1.8, 1.5, 1.2]}}}, "reactions": "None was found, of the sorts that are searched."}}, "inhibitor_layers": {"W(110)": {"form": "a layer of C₅H₄N from pyridine, held by N–W and C–W bonds (pyridine → C₅H₄N* + ½ H₂)", "molecules_in_the_cell": 7, "molecules_per_nm2": 4.7, "height_Å": 5.1, "bonds_to_the_face": {"N–W": {"for_each_molecule": 1.6, "mean_Å": 2.21}, "C–W": {"for_each_molecule": 2.1, "mean_Å": 2.31}}, "share_of_the_face_hidden_from_above": 0.95, "widest_opening_from_above_Å": 1.1, "widest_opening_with_one_missing_Å": 2.1, "energy_of_adding_the_first_eV": {"r²SCAN+rVV10": -2.52, "rev-vdW-DF2": -2.24, "optB88-vdW": -2.05, "spread": "0.47 eV (19%)"}, "loss_by_H₂": {"equation": "C₅H₄N* + H₂ → pyridine + H*", "doubts": ["Some of these results are doubtful; see the notes after them."], "reaction_energy_with_the_by_product_in_the_gas_eV": {"r²SCAN+rVV10": 0.58, "rev-vdW-DF2": 0.52, "optB88-vdW": 0.58, "spread": "0.06 eV (10%)"}, "vibrations": "calculated", "notes_on_the_results": {"doubts": ["Its saddle is very loose, or another motion's.", "The layer is crowded, in that its weakest molecule gains 1.6 eV less than a lone one in r²SCAN+rVV10. Any one molecule's loss can relieve that, so a fast loss may only thin the layer."]}}}, "SiO₂": {"form": "a layer of whole pyridine molecules (pyridine → pyridine*)", "doubts": ["Some of these results are doubtful; see the notes after them."], "molecules_in_the_cell": 3, "molecules_per_nm2": 2.1, "height_Å": 2.8, "hydrogen_bonds": {"the face's O–H to its N": {"for_each_molecule": 1.0, "mean_Å": 1.63}}, "share_of_the_face_hidden_from_above": 0.55, "widest_opening_from_above_Å": 5.6, "widest_opening_with_one_missing_Å": 5.7, "face's_protons_left_in_the_cell": {"O–H": 6}, "energy_of_adding_the_first_eV": {"r²SCAN+rVV10": -1.17, "rev-vdW-DF2": -1.15, "optB88-vdW": -1.32, "HSE06-D3(BJ)": -1.28, "ωB97M-V": -1.12, "spread": "0.20 eV (17%)"}, "notes_on_the_results": {"doubts": ["By r²SCAN+rVV10 this form wouldn't be taken up in 100 s at 100 Pa and then stay for a second, between 100 and 300 °C, so the layer may not form.", "The layer that we call full hides 55% of the face, not counting the face's own groups, and has an opening 5.6 Å wide. One more molecule can be added, and only our criterion on its energy stops the layer there."]}}}, "precursor_on_a_full_layer": {"W(110)": {"cell": "1.48 nm², with 154 atoms in the slab and its layer, 2×2 k-points and a cutoff of 540 eV", "doubts": ["Some of these results are doubtful; see the notes after them."], "not_searched": ["The clean face's reaction MoOCl₄ → MoCl₂* + O* + Cl* + Cl*, in which further bonds part too wasn't searched here.", "The products of an attack at the N that anchors the inhibitor, with a ligand going to the face's W didn't keep their bonds as DFT relaxed them."], "whole_molecule": {"held_by": "the charge that it has traded with the surface, with no bond or hydrogen bond, going by distances", "shortest_distances_Å": {"its Cl to an inhibitor's H": 2.66}, "height_of_its_Mo_above_the_undisturbed_layer's_highest_heavy_atom_Å": 2.1, "bader_charge_of_the_bound_molecule_e": -0.92, "binding_energy_eV": {"r²SCAN+rVV10": -2.57, "rev-vdW-DF2": -2.15, "optB88-vdW": -2.42, "spread": "0.42 eV (16%)"}, "vibrations": "estimated", "desorption": {"log10_prefactor_per_second_at_400_C": 16.6, "log10_rate_constant_per_second": {"r²SCAN+rVV10": [-6.8, -1.6, 1.7], "rev-vdW-DF2": [-2.7, 1.6, 4.3], "optB88-vdW": [-5.4, -0.5, 2.6], "spread": [4.1, 3.2, 2.6]}}}, "fastest_reaction_by_r²SCAN+rVV10_at_400_C": {"equation": "MoOCl₄ → MoOCl₃* + Cl*", "doubts": ["Some of these results are doubtful; see the notes after them."], "sort": "scission of its Mo–Cl bond", "reaction_energy_eV": {"r²SCAN+rVV10": -1.53, "rev-vdW-DF2": -1.05, "optB88-vdW": -1.19, "spread": "0.48 eV (31%)"}, "vibrations": "from the clean face and estimated", "notes_on_the_results": {"doubts": ["No barrier was found on the path to its product. By r²SCAN+rVV10 at 400 °C its product mostly falls back, so its rate rests on the assumed further step, and would be higher if that is quicker.", "That nothing hinders its way from the gas is the learned potential's finding alone.", "The search moved inhibitors by up to 3.8 Å across the face, and the energies include that. No barrier to those moves was calculated, so the layer may block more than this shows."]}}, "note_on_the_rates": "They take the molecule to wait as the bound ion, whose coverage isn't known. An empty site's rate, which is an upper limit, has a log10 of -3.4 at 400 °C in r²SCAN+rVV10.", "log10_rate_of_the_fastest_reaction_per_site_per_second": {"r²SCAN+rVV10": [-11.2, -9.0, -7.6], "rev-vdW-DF2": [-11.8, -9.5, -8.4], "optB88-vdW": [-13.2, -10.5, -8.9], "spread": [2.0, 1.5, 1.3]}, "notes_on_the_results": {"doubts": ["The bound precursor is partly or wholly an ion, with no bond to the face or the layer. Such ions repel, so this binding holds only for about one to a cell, and doesn't show that they would fill the sites. No hybrid checked that transfer of charge, which semilocal functionals tend to overstate."]}}, "SiO₂": "It wasn't calculated, since this layer isn't shown to stay at any of these temperatures, by any of the methods."}, "precursor_on_a_layer_with_one_molecule_missing": {"W(110)": {"cell": "1.48 nm², with 144 atoms in the slab and its layer, 2×2 k-points and a cutoff of 540 eV", "doubts": ["Some of these results are doubtful; see the notes after them."], "whole_molecule": {"held_by": "bonding of its O to the face's W, bonding of its Cl to the face's W, bonding of its Mo to an inhibitor's C and bonding of its Mo to the face's W", "shortest_distances_Å": {"its Cl to the face's W": 2.51, "its O to the face's W": 2.05}, "height_of_its_Mo_above_the_undisturbed_layer's_highest_heavy_atom_Å": -1.2, "bader_charge_of_the_bound_molecule_e": -1.99, "binding_energy_eV": {"r²SCAN+rVV10": -3.22, "rev-vdW-DF2": -2.09, "optB88-vdW": -2.14, "spread": "1.13 eV (35%)"}, "vibrations": "estimated", "desorption": {"log10_prefactor_per_second_at_400_C": 18.0, "log10_rate_constant_per_second": {"r²SCAN+rVV10": [-11.8, -5.1, -0.9], "rev-vdW-DF2": [-0.9, 3.3, 6.0], "optB88-vdW": [-1.4, 3.0, 5.7], "spread": [10.9, 8.4, 6.9]}}}, "reactions": "No further reaction was searched, since in the learned potential the precursor reacts freely with the face itself. The products of scission of its Mo–Cl bond didn't keep their bonds as DFT relaxed them.", "notes_on_the_results": {"doubts": ["The search took the layer to a lower form. Relaxed alone in r²SCAN+rVV10, it lies 0.29 eV lower for the bound precursor, and that energy counts from it. No barrier to the layer's change was calculated."]}}, "SiO₂": "It wasn't calculated, since this layer isn't shown to stay at any of these temperatures, by any of the methods."}, "comparison": {"about": "These are calculated steps on ideal slabs, and no forecast of whether or where a film grows, even where the methods agree. A rule that we built on such steps called 22 of 50 published cases of selective deposition rightly (44%), where always saying “no selectivity” gets 25. What follows comes from the same states as the rates above. The precursor's uptake is how often an empty site gains it for at least a second. Where the bound molecule stays that long, every collision is assumed to count, less any that a calculated saddle before that state turns back. Otherwise it's the collisions times the chance of its likeliest reaction that leaves its central atom there. It has a range where a product can fall back or carry that atom off, or where the whole molecule, if it ignored its neighbours, would fill most sites but leaves within a second, as the further step that uses that state up takes a second or no time. Where r²SCAN+rVV10 has a by-product leave within that second, its calculated exit is the further step, and gives no range. By our own criterion the inhibitor stays where a lone molecule takes the layer's form within 100 s at 100 Pa, and then can't return to the gas within a second. A form that loses an H to a metal, or an acidic one to a bare metallic nitride's N or a metal's adsorbed O (whose hop to the metal is assumed), stays instead unless it's over 0.2 eV uphill in free energy, with that H adsorbed or gone as H₂ at 0.1 Pa, and always where we lack the H's energy. The layer is then taken to be complete, unless heat removes one of its molecules, or takes one over the top of a scission on a metal (other than a β hydrogen's), within a second, which may only thin it, and the precursor then has no rate. Nor has it where a form that wouldn't last crosses such a top, or loses one of two fragments other than H, sooner than it returns to the gas. Otherwise, where no form stays the surface is taken to be clean, though a few molecules may still break there, and where only another form does, whose layer wasn't calculated, the precursor has no rate. A layer is full by our own cut-off on what a further molecule gains, and a missing molecule's site is as it was before the inhibitor came. Further bonds, cross-links and reactions of a molecule's leftover ligands are left out, and only a few sorts of loss were searched. A form that has given off a by-product is assumed not to return, though on a hydroxylated oxide it might, by taking a neighbouring OH's proton.", "the_inhibitor's_fate": {"W(110)": {"note": "These leave out its decomposition, which has no calculated rate.", "r²SCAN+rVV10": ["stays unless it decomposes", "stays unless it decomposes", "stays but may not fill its layer"], "rev-vdW-DF2": ["stays unless it decomposes", "stays unless it decomposes", "stays but may not fill its layer"], "optB88-vdW": ["stays unless it decomposes", "stays unless it decomposes", "stays unless it decomposes"]}, "SiO₂": {"r²SCAN+rVV10": ["doesn't stay", "doesn't stay", "doesn't stay"], "rev-vdW-DF2": ["doesn't stay", "doesn't stay", "doesn't stay"], "optB88-vdW": ["doesn't stay", "doesn't stay", "doesn't stay"], "HSE06-D3(BJ)": ["doesn't stay", "doesn't stay", "doesn't stay"], "ωB97M-V": ["doesn't stay", "doesn't stay", "doesn't stay"]}}, "log10_of_the_precursor's_uptake_on_W(110)_over_that_on_SiO₂": {"without the inhibitor": {"r²SCAN+rVV10": [2.7, 3.1, 3.3], "rev-vdW-DF2": [3.6, 3.8, 3.8], "optB88-vdW": [2.4, 2.8, 3.0], "spread": [1.2, 1.0, 0.8]}}, "at_400_C": {"the inhibitor": "By r²SCAN+rVV10, on W(110) the inhibitor stays unless it decomposes, and on SiO₂ it doesn't stay. On W(110) H₂ removes a better-held molecule of the layer in very roughly 10^-2 s (C₅H₄N* + H₂ → pyridine + H*, +0.6 eV), which may only thin it, as it's crowded. What that leaves can differ from the calculated gap. On W(110) no rate is given for the layer's loss by heat.", "without the inhibitor": "By r²SCAN+rVV10, on W(110) the precursor is taken up by reacting (MoOCl₄ → MoOCl₃* + Cl*), at about 10^4 s⁻¹. On W(110) DFT didn't search for a barrier on the way to that path's start, so the rate may be too high. On SiO₂ the precursor is taken up by reacting (O–H* + MoOCl₄ → O–MoOCl₃* + HCl), at about 10^1 s⁻¹. On SiO₂ that reaction may have an easier way than the one that is given, so the rate may be too low. Its calculated uptake is at least tenfold faster on W(110) by all 3 methods. It's over 1 s⁻¹ on both by all 3 methods."}}, "run_times": {"about": "Measured hours of all the calculations that this pair draws on, most of which other records share. A card is a GPU.", "programs": ["dft", "dft", "PET-MAD-S 1.6.0", "simple-dftd3 1.7"], "r²SCAN+rVV10": {"core_hours": 868.6, "card_hours": 0.87}, "rev-vdW-DF2": {"core_hours": 110.52}, "optB88-vdW": {"core_hours": 109.96}, "HSE06-D3(BJ)": {"core_hours": 1.18, "card_hours": 0.07}, "ωB97M-V": {"core_hours": 3.91, "card_hours": 0.15}, "searches, and other runs": {"core_hours": 333.14, "card_hours": 0.18}}}